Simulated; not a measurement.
{"layers_of": "OH", "formula": "HO", "series": "Only the coverage changes.", "face": "Mo₅Si₃(110)", "about": "Part of a network of reactions for the thermal atomic layer deposition of Mo5Si3 on itself. The slab was cut from the crystal at rev-vdW-DF2's lattice (a = 9.661, c = 4.905 Å), and is 6.8 Å thick, with its lowest 39% of atoms held and Si outermost. In rev-vdW-DF2 it had the lowest surface energy of 18 endings of 3 low-index faces that aren't polar, each in its smallest cell, at chemical potentials midway between those of the film's equilibria with its two neighbouring solids. In rev-vdW-DF2's tests of this slab with Cl, CO and an adatom, a finer k-mesh than the energies' moved an energy of adsorption by up to 0.01 eV (0.7%), a wider cell (where the site was the same) by 0.010 eV (0.5%), and more held layers by 0.11 eV (5.8%), where the percentages are of those energies' mean size.", "method": "Plane-wave PAW DFT in our DFT code. rev-vdW-DF2 made the structures and vibrations, from starts that learned potentials proposed, and r²SCAN+rVV10, optB88-vdW and RPBE are single points on those structures. optB88-vdW is close kin to rev-vdW-DF2, so their agreement shows little. RPBE has no dispersion, so it binds large fragments too weakly, to the slab and to each other. A star marks what is adsorbed. Energies are electronic, with no zero-point energy unless they say so. PET-MAD ran with D3 dispersion. The slab is Mo30Si24, with its lowest 21 atoms held, in a cell of 1.01 nm² by 22.5 Å, with a dipole correction. Its k-mesh is 2×2 shifted for structures and 3×3 for energies, which are extrapolated from a Gaussian smearing of 0.2 eV. Each energy had a search for lower electronic states. rev-vdW-DF2's also tested for a magnet, and the other methods have spin only where it found one. Each layer is the lowest that was found with every copy whole and touching the slab, and with no atom of the slab over about 1.8 Å from its site. It has to repeat with the cell, so an order that doesn't fit is missed. Copies may not come within bonding distance, of about 1.25 single bonds, except by metal, Si or B atoms, or as bare P. Nothing here tests a layer against breaking up, or against a compound of the film.", "known_errors": ["Against 9 binding energies of H, O and small molecules on Ru, Rh and Ir, derived from measurements, the mean absolute error was 0.33 eV (29% of the mean size) in rev-vdW-DF2, 0.49 (43%) in r²SCAN+rVV10, 0.33 (29%) in optB88-vdW and 0.29 (25%) in RPBE. In rev-vdW-DF2, all of them were too strong. RPBE's error is mostly that of NH₃ and two alkanes, which it binds too weakly or not at all. In rev-vdW-DF2, 7 differences between them of over 0.2 eV (0.61 on average) were 25% off, and 100% had the right sign. So rev-vdW-DF2 missed our pass mark (0.2 eV and 25%, with differences under 50% off and 85% right in sign). Trends between faces are barely tested. No measured case had a halogen, a precursor or a large ligand, or was on Mo or a compound.", "Against the 7 densest layers seen in vacuum on Ru and Rh, the mean absolute error was 0.10 of a layer (17% of the mean size) in rev-vdW-DF2, 0.14 (23%) in r²SCAN+rVV10, 0.10 (17%) in optB88-vdW and 0.08 (14%) in RPBE. Ours end where one more molecule binds by under 30 kT, partly at assumed temperatures, and Cl's and Br's were 56% and 31% too dense in rev-vdW-DF2, though slow sticking may limit the measured ones. Against 2 measured falls of binding with coverage on Ru, the mean absolute error was 0.18 eV (41% of the mean size) in rev-vdW-DF2, 0.15 (34%) in r²SCAN+rVV10, 0.18 (40%) in optB88-vdW and 0.07 (16%) in RPBE. So rev-vdW-DF2 met our pass mark (20% in the layers, and 0.2 eV and 50% in the falls). No measured case was of a large ligand, or on Mo or a compound.", "For 42 random fragments and faces, a search twice as long from another seed differed by 0.010 eV a copy on average over 216 counts (4% of their mean change with coverage), and 0.24 at worst, where no atom of the slab had moved by over 0.8 Å. Where one had, it was 0.037 eV a copy on average over 69 counts (11% of their mean change with coverage), and 0.23 at worst.", "In 54 random cases with no spin in the narrower cells, VASP's r²SCAN+rVV10 gave the changes in a copy's mean energy with coverage within 0.011 eV of this program's on average (2.4% of their mean size), and 0.05 eV at worst."], "search": "At each count the learned potential PET-MAD began 64 to 112 relaxations, of ordered and random arrangements and of changes to the lowest. Another learned potential also ranked the lowest, with short anneals. DFT relaxed up to 4 of each count, and a lower one may exist.", "reaction": "H2O(g) → OH* + 0.5 H2(g)", "how_to_read": "A further copy's energy is the mean for those added since the row before. Structures have z from the clean slab's highest atom. Distances between copies leave out H. Only the last listed copy vibrates, with everything else still, and it needn't be a typical one.", "clean_face_in_rev-vdW-DF2": {"sides_Å": [[10.04, 0.0], [-0.74, 10.01]], "repeats_of_its_smallest_cell": 3, "work_function_eV": 4.92, "highest_atoms_Å": "Mo 1.76 9.10 -2.03; Mo 5.35 5.76 -2.03; Mo 8.95 2.43 -2.03; Mo 5.74 2.58 -2.03; Mo 8.59 9.25 -2.03; Mo 2.15 5.92 -2.03; Si 4.12 0.83 -0.90; Si 6.97 7.51 -0.90; Si 0.53 4.17 -0.90; Mo 3.24 3.49 -1.02; Mo 6.84 0.16 -1.02; Mo -0.35 6.83 -1.02; Mo 1.40 1.51 -1.02; Mo 4.26 8.19 -1.02; Mo 7.85 4.85 -1.02; Si 0.16 9.18 0.00; Si 3.75 5.84 0.00; Si 7.34 2.50 0.00; Si 1.95 7.51 0.00; Si 5.55 4.17 0.00; Si 9.14 0.83 0.00"}, "layers": [{"copies": 1, "per_nm²": 1.0, "each_further_copy_eV": {"rev-vdW-DF2": -1.0, "r²SCAN+rVV10": -1.08, "optB88-vdW": -1.07, "RPBE": -0.59, "range": "0.49 eV, 52% of their mean size (0.08 eV without RPBE)", "signs": "agree"}, "in_rev-vdW-DF2": {"copies_by_their_bonds": {"O to 2 Mo": 1}, "bonds_to_the_slab_Å": {"O–Mo": "2.12"}, "mean_bader_charge_e": -0.56, "work_function_eV": 4.74, "largest_move_of_a_slab_atom_Å": 0.16, "the_last_copy's_wavenumbers_cm-1": "171 303 455 664 736 3618", "structure_Å": "O 2.27 2.55 0.78; H 2.85 2.01 1.35"}}, {"copies": 4, "per_nm²": 4.0, "each_further_copy_eV": {"rev-vdW-DF2": -0.92, "r²SCAN+rVV10": -1.0, "optB88-vdW": -0.98, "RPBE": -0.56, "range": "0.44 eV, 51% of their mean size (0.08 eV without RPBE)", "signs": "agree"}, "mean_of_all_copies_eV": {"rev-vdW-DF2": -0.94, "r²SCAN+rVV10": -1.02, "optB88-vdW": -1.0, "RPBE": -0.57}, "in_rev-vdW-DF2": {"copies_by_their_bonds": {"O to 1 Si": 2, "O to 2 Mo": 2}, "bonds_to_the_slab_Å": {"O–Mo": "2.13 to 2.15", "O–Si": "1.67 to 1.71"}, "to_the_nearest_other_copy_Å": "2.69 to 3.74", "mean_bader_charge_e": -0.68, "work_function_eV": 4.55, "largest_move_of_a_slab_atom_Å": 0.18, "the_last_copy_is_bonded": "O to 2 Mo", "the_last_copy's_wavenumbers_cm-1": "165 294 454 665 728 3632", "structure_Å": "O 7.22 2.47 1.79; H 7.25 3.36 2.19; O 9.21 0.65 1.78; H 8.48 1.16 2.21; O 5.17 9.24 0.76; H 5.77 8.72 1.31; O 2.19 2.60 0.75; H 2.73 2.09 1.38"}}, {"copies": 6, "per_nm²": 6.0, "each_further_copy_eV": {"rev-vdW-DF2": -0.88, "r²SCAN+rVV10": -0.96, "optB88-vdW": -0.94, "RPBE": -0.51, "range": "0.45 eV, 55% of their mean size (0.08 eV without RPBE)", "signs": "agree"}, "mean_of_all_copies_eV": {"rev-vdW-DF2": -0.92, "r²SCAN+rVV10": -1.0, "optB88-vdW": -0.98, "RPBE": -0.55}, "in_rev-vdW-DF2": {"copies_by_their_bonds": {"O to 1 Si": 4, "O to 2 Mo": 2}, "bonds_to_the_slab_Å": {"O–Mo": "2.13 to 2.15", "O–Si": "1.66 to 1.72"}, "to_the_nearest_other_copy_Å": "2.58 to 3.51", "mean_bader_charge_e": -0.72, "work_function_eV": 4.58, "largest_move_of_a_slab_atom_Å": 0.2, "the_last_copy_is_bonded": "O to 2 Mo", "the_last_copy's_wavenumbers_cm-1": "163 278 446 667 724 3619", "structure_Å": "O 1.80 7.63 1.77; H 2.57 7.18 2.20; O 7.59 2.57 1.81; H 7.64 1.69 2.21; O 5.09 9.20 0.75; H 5.63 8.60 1.30; O 3.92 6.06 1.77; H 4.37 5.27 2.17; O 5.34 3.91 1.77; H 6.16 3.52 2.17; O 2.23 2.65 0.73; H 2.81 2.18 1.36"}}, {"copies": 8, "per_nm²": 8.0, "each_further_copy_eV": {"rev-vdW-DF2": -0.91, "r²SCAN+rVV10": -0.98, "optB88-vdW": -0.95, "RPBE": -0.47, "range": "0.51 eV, 62% of their mean size (0.07 eV without RPBE)", "signs": "agree"}, "mean_of_all_copies_eV": {"rev-vdW-DF2": -0.92, "r²SCAN+rVV10": -1.0, "optB88-vdW": -0.97, "RPBE": -0.53}, "in_rev-vdW-DF2": {"copies_by_their_bonds": {"O to 1 Si": 6, "O to 2 Mo": 2}, "bonds_to_the_slab_Å": {"O–Mo": "2.14 to 2.15", "O–Si": "1.69 to 1.70"}, "to_the_nearest_other_copy_Å": "2.55 to 3.52", "mean_bader_charge_e": -0.73, "work_function_eV": 4.63, "largest_move_of_a_slab_atom_Å": 0.21, "the_last_copy_is_bonded": "O to 2 Mo", "the_last_copy's_wavenumbers_cm-1": "161 267 440 659 719 3621", "structure_Å": "O 8.78 5.83 0.68; H 9.35 5.30 1.27; O 4.04 6.10 1.75; H 4.48 5.30 2.15; O 8.91 0.53 1.75; H 9.73 0.15 2.15; O 1.73 7.21 1.76; H 2.57 6.85 2.15; O 7.63 2.75 1.76; H 8.05 1.94 2.15; O 0.40 9.40 1.77; H 0.85 8.60 2.16; O 5.35 3.91 1.77; H 6.17 3.52 2.16; O 5.04 9.30 0.70; H 5.57 8.81 1.36"}}, {"copies": 10, "per_nm²": 9.9, "each_further_copy_eV": {"rev-vdW-DF2": -0.94, "r²SCAN+rVV10": -1.01, "optB88-vdW": -1.01, "RPBE": -0.43, "range": "0.58 eV, 68% of their mean size (0.07 eV without RPBE)", "signs": "agree"}, "mean_of_all_copies_eV": {"rev-vdW-DF2": -0.92, "r²SCAN+rVV10": -1.0, "optB88-vdW": -0.98, "RPBE": -0.51}, "in_rev-vdW-DF2": {"copies_by_their_bonds": {"O to 1 Si": 7, "O to 2 Mo": 3}, "bonds_to_the_slab_Å": {"O–Mo": "2.12 to 2.18", "O–Si": "1.69 to 1.70"}, "to_the_nearest_other_copy_Å": "2.55 to 3.53", "mean_bader_charge_e": -0.72, "work_function_eV": 4.59, "largest_move_of_a_slab_atom_Å": 0.22, "the_last_copy_is_bonded": "O to 2 Mo", "the_last_copy's_wavenumbers_cm-1": "263 293 476 916 925 3271", "structure_Å": "O 2.25 2.58 0.72; H 2.81 2.06 1.33; O 8.81 5.81 0.72; H 9.40 5.26 1.28; O 3.99 6.07 1.77; H 4.45 5.28 2.16; O 8.93 0.58 1.77; H 9.75 0.17 2.16; O 1.69 7.17 1.76; H 2.52 6.80 2.16; O 7.65 2.79 1.76; H 8.09 1.98 2.16; O 6.91 7.57 0.88; H 7.58 6.95 1.27; O 0.40 9.38 1.76; H 0.82 8.57 2.15; O 5.35 3.91 1.76; H 6.19 3.54 2.15; O 5.05 9.29 0.65; H 5.67 8.72 1.17"}}, {"copies": 12, "per_nm²": 11.9, "each_further_copy_eV": {"rev-vdW-DF2": -0.73, "r²SCAN+rVV10": -0.8, "optB88-vdW": -0.77, "RPBE": -0.09, "range": "0.71 eV, 119% of their mean size (0.07 eV without RPBE)", "signs": "agree"}, "mean_of_all_copies_eV": {"rev-vdW-DF2": -0.89, "r²SCAN+rVV10": -0.97, "optB88-vdW": -0.95, "RPBE": -0.44}, "in_rev-vdW-DF2": {"copies_by_their_bonds": {"O to 1 Si": 9, "O to 2 Mo": 3}, "bonds_to_the_slab_Å": {"O–Mo": "2.16", "O–Si": "1.69 to 1.70"}, "to_the_nearest_other_copy_Å": "2.44 to 2.52", "mean_bader_charge_e": -0.73, "work_function_eV": 4.76, "largest_move_of_a_slab_atom_Å": 0.13, "the_last_copy_is_bonded": "O to 1 Si", "the_last_copy's_wavenumbers_cm-1": "161 401 586 646 1029 3175", "structure_Å": "O 8.93 0.62 1.74; H 9.74 0.18 2.13; O 1.75 7.30 1.74; H 2.56 6.87 2.13; O 5.34 3.96 1.74; H 6.15 3.53 2.13; O 3.95 6.06 1.74; H 4.44 5.28 2.13; O 7.55 2.73 1.74; H 8.04 1.95 2.13; O 0.35 9.40 1.74; H 0.85 8.63 2.13; O 2.28 2.54 0.66; H 2.93 1.94 1.13; O 5.13 9.22 0.66; H 5.78 8.62 1.13; O 8.73 5.88 0.66; H 9.37 5.28 1.13; O 0.47 4.22 0.86; H 1.15 3.59 1.21; O 4.06 0.88 0.86; H 4.75 0.25 1.21; O 6.92 7.56 0.86; H 7.60 6.93 1.21"}}, {"copies": 14, "per_nm²": 13.9, "each_further_copy_eV": {"rev-vdW-DF2": -0.3, "r²SCAN+rVV10": -0.41, "optB88-vdW": -0.38, "RPBE": 0.42, "range": "0.83 eV, 220% of their mean size (0.11 eV without RPBE)", "signs": "differ, but only by RPBE's"}, "mean_of_all_copies_eV": {"rev-vdW-DF2": -0.81, "r²SCAN+rVV10": -0.89, "optB88-vdW": -0.87, "RPBE": -0.32}, "in_rev-vdW-DF2": {"copies_by_their_bonds": {"O to 1 Si": 9, "O to 2 Mo": 3, "O to 1 Mo and 1 Si": 2}, "bonds_to_the_slab_Å": {"O–Mo": "2.10 to 2.25", "O–Si": "1.68 to 1.77"}, "to_the_nearest_other_copy_Å": "2.40 to 2.60", "mean_bader_charge_e": -0.73, "work_function_eV": 4.57, "largest_move_of_a_slab_atom_Å": 0.71, "the_last_copy_is_bonded": "O to 1 Si", "the_last_copy's_wavenumbers_cm-1": "240 325 615 690 1024 3375", "structure_Å": "O 1.08 6.83 0.82; H 1.34 5.98 1.25; O 6.91 7.59 0.83; H 7.57 6.98 1.25; O 0.44 4.17 0.90; H 1.17 3.54 1.20; O 2.26 2.58 0.67; H 2.96 1.98 1.08; O 5.16 9.21 0.54; H 5.79 8.60 1.03; O 6.43 1.82 1.87; H 5.60 1.29 1.74; O 8.68 5.96 0.70; H 9.30 5.39 1.22; O 4.11 0.96 0.88; H 3.86 0.10 1.35; O 7.99 3.50 0.82; H 8.95 3.41 1.08; O 10.02 9.08 1.74; H 9.43 9.78 2.10; O 9.11 1.04 1.75; H 8.22 1.02 2.17; O 3.35 5.79 1.66; H 4.02 5.22 2.11; O 5.49 4.32 1.72; H 5.85 3.50 2.15; O 2.57 8.72 1.90; H 1.69 8.86 2.33"}}, {"copies": 16, "per_nm²": 15.9, "each_further_copy_eV": {"rev-vdW-DF2": -0.01, "r²SCAN+rVV10": -0.14, "optB88-vdW": -0.1, "RPBE": 0.74, "range": "0.88 eV, 356% of their mean size (0.13 eV without RPBE)", "signs": "differ, but only by RPBE's"}, "mean_of_all_copies_eV": {"rev-vdW-DF2": -0.71, "r²SCAN+rVV10": -0.79, "optB88-vdW": -0.77, "RPBE": -0.18}, "in_rev-vdW-DF2": {"copies_by_their_bonds": {"O to 1 Si": 9, "O to 1 Mo and 1 Si": 4, "O to 2 Mo": 3}, "bonds_to_the_slab_Å": {"O–Mo": "2.10 to 2.34", "O–Si": "1.69 to 1.79"}, "to_the_nearest_other_copy_Å": "2.43 to 2.66", "mean_bader_charge_e": -0.73, "work_function_eV": 4.09, "largest_move_of_a_slab_atom_Å": 0.76, "the_last_copy_is_bonded": "O to 1 Mo and 1 Si", "the_last_copy's_wavenumbers_cm-1": "334 370 521 783 967 3390", "structure_Å": "O 1.22 6.66 0.62; H 1.59 5.78 0.93; O 7.11 7.74 0.78; H 7.39 6.90 1.21; O 0.39 4.08 0.86; H 1.12 3.44 1.13; O 2.26 2.52 0.64; H 2.90 1.88 1.07; O 5.19 9.25 0.58; H 5.84 8.65 1.05; O 6.47 1.72 1.91; H 7.25 1.38 2.40; O 8.66 5.88 0.75; H 9.31 5.32 1.25; O 4.10 0.94 0.76; H 4.83 0.39 1.16; O 0.81 10.15 1.96; H 1.48 9.60 2.43; O 7.99 3.46 0.80; H 8.97 3.40 1.03; O 9.49 8.34 0.67; H 8.51 8.37 0.93; O 9.06 0.87 1.68; H 9.93 0.80 2.14; O 4.86 6.61 1.94; H 5.20 5.81 2.39; O 5.30 4.00 1.72; H 5.69 3.16 2.11; O 2.64 8.29 2.08; H 3.50 7.93 2.39; O 3.08 5.01 0.87; H 3.47 4.46 1.59"}}, {"copies": 20, "per_nm²": 19.9, "mean_of_all_copies_eV": {"rev-vdW-DF2": -0.48, "r²SCAN+rVV10": -0.56, "optB88-vdW": -0.55, "RPBE": 0.07}, "in_rev-vdW-DF2": {"copies_by_their_bonds": {"O to 1 Si": 11, "O to 1 Mo and 1 Si": 4, "O to 2 Mo": 3, "O to 2 Mo and 1 Si": 2}, "bonds_to_the_slab_Å": {"O–Mo": "2.04 to 2.32", "O–Si": "1.71 to 1.93"}, "to_the_nearest_other_copy_Å": "2.35 to 2.60", "mean_bader_charge_e": -0.72, "work_function_eV": 3.89, "largest_move_of_a_slab_atom_Å": 1.2, "the_last_copy_is_bonded": "O to 1 Mo and 1 Si", "the_last_copy's_wavenumbers_cm-1": "320 354 577 687 954 3414", "structure_Å": "O 5.07 3.23 -0.03; H 5.00 2.40 0.54; O 4.19 0.95 0.71; H 4.28 0.14 1.35; O 8.42 3.20 1.99; H 9.36 2.92 2.02; O 5.13 3.66 2.27; H 5.43 3.94 3.15; O 0.21 1.73 0.96; H 0.81 1.27 1.64; O 3.18 9.00 2.17; H 3.98 8.54 2.50; O 6.90 5.42 2.29; H 7.72 4.94 2.52; O 2.45 2.54 0.62; H 3.15 1.88 0.98; O 7.11 7.58 0.79; H 7.22 6.73 1.33; O 9.62 8.09 0.82; H 8.66 8.20 1.08; O 8.82 5.74 0.56; H 9.48 5.14 1.00; O 3.26 4.97 0.82; H 3.52 4.39 1.58; O 0.69 4.31 0.69; H 1.33 3.64 1.05; O 4.70 6.80 2.25; H 5.52 6.44 2.67; O 0.76 10.02 2.07; H 1.62 9.80 2.52; O 1.82 6.90 2.25; H 2.19 7.19 3.11; O 1.50 6.55 -0.04; H 1.39 5.72 0.54; O 5.28 9.14 0.59; H 6.00 8.55 0.99; O 8.58 0.01 1.66; H 9.18 0.18 2.41; O 6.71 1.60 0.83; H 7.02 1.05 1.59"}}], "denser_layers": "With 21 copies PET-MAD's relaxations left no such layer: two copies came within bonding distance (30 starts); a copy broke up (1 start); one of the slab's atoms left its site (1 start). DFT didn't try that count. So the last row is where the search ended, and a real layer may saturate before or after it.", "lower_structures": ["In rev-vdW-DF2, with 16 in the cell, a start in which two copies came within bonding distance ended 0.57 eV a cell lower, so that layer is at best metastable."], "whether_the_methods_agree_on_further_copies": {"margin_eV": 0.05, "on_each_member's_sign": {"agree": 6, "disagree": 2}, "on_each_pair's_order": {"agree": 21, "disagree": 1, "too_close_to_tell": 6}}, "doubts": ["Some of these results are doubtful; see the notes after them."], "notes_on_the_results": {"doubts": ["With 20 in the cell, atoms of the slab move by up to 1.2 Å, which the listed structures don't show. So those energies include a lifting of atoms or a rebuilding of the face, which wasn't searched for itself. They can lie several eV a cell above the lowest, so no further copy's energy is listed between such a row and the next."]}, "run_times": ["a search for a fragment's layers with the learned potential PET-MAD (102 atoms): 3,239 s on 16 vCPUs (AMD EPYC).", "anneals by molecular dynamics, and relaxations with a learned potential, and not DFT, 9 runs (56 to 94 atoms): 96 to 149 s each on one shared H100.", "relaxations with a learned potential, and not DFT, 9 runs (56 to 94 atoms): 1 to 2 s each on one shared H100.", "rev-vdW-DF2 relaxation of a slab in our DFT code, 35 runs (54 to 94 atoms): 20 to 257 s each on 16 vCPUs (AMD EPYC, Intel Xeon).", "rev-vdW-DF2 single point on a slab in our DFT code, with a search for lower electronic states, 11 runs (54 to 94 atoms): 14 to 558 s each on 16 vCPUs (AMD EPYC, Intel Xeon).", "r²SCAN+rVV10 single point on a slab in our DFT code, with a search for lower electronic states, 10 runs (54 to 94 atoms): 79 to 332 s each on 16 vCPUs (AMD EPYC, Intel Xeon).", "optB88-vdW single point on a slab in our DFT code, with a search for lower electronic states, 10 runs (54 to 94 atoms): 19 to 119 s each on 16 vCPUs (AMD EPYC, Intel Xeon).", "RPBE single point on a slab in our DFT code, with a search for lower electronic states, 10 runs (54 to 94 atoms): 16 to 87 s each on 16 vCPUs (AMD EPYC, Intel Xeon).", "rev-vdW-DF2 force constants of an adsorbate by finite differences in our DFT code, 9 runs (56 to 94 atoms): 125 to 517 s each on 16 vCPUs (AMD EPYC, Intel Xeon)."]}